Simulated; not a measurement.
{"formula": "C12H8MnN2O4", "space_group": "C2/c", "property": "orbital make-up of the electronic states", "method": {"name": "r²SCAN+rVV10, with Löwdin's projections of the states", "program": "our DFT code", "known_error": "In our tests on 61 crystals, our DFT code and VASP agreed within 0.05 eV on a centre and 1 point on a share nine times in ten, but another choice of orbitals often changes a share by 10 to 60% of itself, and typically moves a centre by 0.1 eV, or by 0.3 for an early metal's d and 0.7 for a metal's p."}, "notes": ["Our DFT code projects the states on free atoms' orbitals, made orthogonal by Löwdin's method, and our own script averages over energy, so counts and shares are approximate.", "A shell's centre is the mean energy of the middle 80% of its filled states, over all its element's atoms, and its marks are the means around their 10% and 90% points. Its count includes its share of the bonds, so a formally empty shell has one too.", "What a shell has below the lowest energy that is counted, as in the 2s bands of N, O and F, is left out, so its count can be short.", "Energies are from the valence-band top, and states are counted down to −12 eV. A shell may have gaps between its marks, so its centre is a mean and needn't be a level. Weight in a distant band can pull a mark far out, and the centre too.", "The shares of the highest filled and the lowest empty state are means over any states that are degenerate with them. Those within 0.3 eV can differ, since a flatter band nearby can outweigh that state.", "The rest of the states lies in shells that aren't named, such as most elements' outer s, or in no orbital, as between the atoms. Most metals' empty p shells aren't projected on, so their neighbours' counts and shares take in part of that weight.", "The remaining notes are on the crystal's structure and ground state.", "Without a U, the gap in r²SCAN+rVV10 of a compound with moments on an open d shell can be several times too narrow.", "r²SCAN+rVV10 can choose the wrong magnetic order, or give one to a crystal that really has none."], "caution": "The crystal's structure or ground state is in some doubt; see the notes after the results.", "values": {"filled_shells": {"N 2p": {"electrons_per_atom": 3.2, "centre_eV": -5.01, "lower_mark_eV": -8.4, "upper_mark_eV": -2.7}, "H 1s": {"electrons_per_atom": 0.6, "centre_eV": -6.84, "lower_mark_eV": -9.5, "upper_mark_eV": -4.3}, "Mn 3d": {"electrons_per_atom": 5.2, "centre_eV": -1.55, "lower_mark_eV": -4.3, "upper_mark_eV": -0.1}, "C 2p": {"electrons_per_atom": 2.4, "centre_eV": -5.93, "lower_mark_eV": -9.2, "upper_mark_eV": -2.6}, "O 2p": {"electrons_per_atom": 4.7, "centre_eV": -4.38, "lower_mark_eV": -8.3, "upper_mark_eV": -1.9}}, "shares_within_0.3_eV_of_the_valence_band_top_percent": {"Mn 3d": 64, "O 2p": 15, "N 2p": 9, "C 2p": 5, "H 1s": 1, "the rest": 7}, "shares_within_0.3_eV_of_the_conduction_band_bottom_percent": {"C 2p": 74, "O 2p": 10, "N 2p": 8, "Mn 3d": 3, "the rest": 5}, "shares_of_the_highest_filled_state_percent": {"Mn 3d": 63, "O 2p": 21, "N 2p": 6, "C 2p": 5, "H 1s": 1, "the rest": 6}, "shares_of_the_lowest_empty_state_percent": {"C 2p": 76, "O 2p": 10, "N 2p": 6, "Mn 3d": 3, "the rest": 5}}, "structure": {"cell": {"a": 15.105, "b": 8.691, "c": 8.784, "beta": 115.67}, "sites": [["N", "8f", 0.0934, 0.2261, 0.1619], ["H", "8f", 0.0167, 0.1784, 0.5729], ["H", "8f", 0.0914, 0.0392, 0.8253], ["H", "8f", 0.2123, 0.2617, 0.3883], ["H", "8f", 0.2286, 0.4857, 0.9783], ["Mn", "4e", 0, 0.3836, 0.25], ["C", "8f", 0.0607, 0.1643, 0.0073], ["C", "8f", 0.1217, 0.0875, 0.9514], ["C", "8f", 0.1391, 0.3864, 0.6531], ["C", "8f", 0.1891, 0.2103, 0.2653], ["C", "8f", 0.2205, 0.0725, 0.0592], ["C", "8f", 0.2447, 0.3669, 0.7784], ["O", "8f", 0.0803, 0.4358, 0.7074], ["O", "8f", 0.1173, 0.3488, 0.5019]], "relaxed_in": "r²SCAN+rVV10", "starting_structure": "a measured one from the Crystallography Open Database"}, "ground_state": {"method": "r²SCAN+rVV10", "program": "our DFT code", "energy_above_hull_meV_per_atom": 212, "magnetic_order": "antiferromagnetic"}, "notes_on_the_results": {"notes": ["The remaining notes are on the crystal's structure and ground state.", "Its volume ends 7% smaller and its cell's b ends 7% shorter than in the measured structure from which it began."]}, "run_times": {"this_property": ["Our DFT code, r²SCAN+rVV10 single point with density of states (54 atoms, 4×4×4 k-mesh, 448-point k-mesh for the density of states, spin-polarised): 5.9 min on 16 vCPUs (AMD EPYC)."]}}